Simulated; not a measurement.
{"formula": "TiIrAu", "space_group": "C2/m", "property": "electric field gradients and quadrupole couplings", "method": {"name": "r²SCAN", "program": "dft", "known_error": "These runs use's own PAW data, which differ from the ground state's."}, "notes": ["The gradients are for atoms at rest. Vzz is the tensor's principal value of largest size. A coupling is the size of eQVzz/h, for the isotope's tabulated quadrupole moment Q (Stone, IAEA, INDC(NDS)-0833, 2021).", "Spin–orbit coupling is left out, which can move the gradients at and beside Ir and Au. In our tests it moved some heavy elements' by next to nothing, and Bi's in Bi₂Se₃ by over half."], "caution": "Some of these results are doubtful; see the notes after them.", "structure": {"cell": {"a": 9.579, "b": 2.95, "c": 7.245, "beta": 111.87}, "sites": [["Ti", "4i", 0.0126, 0, 0.2412], ["Ir", "4i", 0.351, 0, 0.9563], ["Au", "4i", 0.3377, 0, 0.4075]], "relaxed_in": "r²SCAN", "starting_structure": "a calculated one from the Alexandria database"}, "values": {"sites": {"Ti": {"Vzz_1e21_V_per_m2": -1.61, "asymmetry": 0.41, "isotope": "49Ti", "quadrupole_coupling_size_MHz": 9.59, "highest_NQR_line_MHz": 2.02}, "Ir": {"Vzz_1e21_V_per_m2": -15.3, "asymmetry": 0.06, "isotope": "191Ir", "quadrupole_coupling_size_MHz": 302, "highest_NQR_line_MHz": 151}, "Au": {"Vzz_1e21_V_per_m2": 9.25, "asymmetry": 0.77, "Vzz_axis": "at 45° to its shortest bond (to Ti)", "isotope": "197Au", "quadrupole_coupling_size_MHz": 122, "highest_NQR_line_MHz": 66.9}}}, "ground_state": {"method": "r²SCAN", "program": "dft", "energy_above_hull_meV_per_atom": 83, "magnetic_order": "none"}, "notes_on_the_results": {"notes": ["By Löwdin's projections in the DFT code, Au's d orbitals hold 9.63 electrons, and dxy + dx²−y² − (dxz + dyz)/2 − dz² is +0.01, with z along the axis of Vzz. These counts move charge from anions to cations, so they compare only between sites with like neighbours, and to about 0.03 electron. A positive imbalance makes Vzz more positive, but uneven p orbitals, which aren't counted, often outweigh it.", "The gradient at Au is less sure than the known error says. Those of linear gold(I) were 11 to 38% too small, and those of square-planar gold(III) up to 1.9 mm/s off, most of all where the measured one is near zero.", "The gradient at Ir is less sure than the known error says.", "At Ti and Ir, a coarser mesh of k-points may change the gradient by up to a quarter, or by 0.04 × 10²¹ V/m² where it is small."]}, "run_times": {"this_property": ["r²SCAN single point with electric field gradients (6 atoms, 4,200 k-points): 54 s on 16 vCPUs (Intel Xeon).", "r²SCAN single point with electric field gradients on a coarser k-mesh as a check (6 atoms, 2,100 k-points): 2.4 min on 4 vCPUs (Intel Xeon).", "r²SCAN single point (6 atoms, 960 k-points): 54 s on 4 vCPUs (Intel Xeon).", "Together these used 27 vCPU-minutes."]}}